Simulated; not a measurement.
{"formula": "NbPt5Zn4", "space_group": "P4/mmm", "property": "Bader charges", "method": {"name": "r²SCAN, with Bader's analysis of the density", "program": "our DFT code", "known_error": "In our tests on over 100 crystals, our DFT code's and VASP's mean charges of an element differed by 0.01 e in the median, and by about 0.3 e at most, in perchlorates, where our DFT code's match a calculation with all the electrons."}, "notes": ["Sites are numbered by element in the order of the structure's list, and are given only where an element's atoms differ by 0.05 e or more.", "A Bader charge is not an oxidation state: in a salt it's usually smaller, and in an alloy it also counts how the atoms share the space.", "Our own script averages the atoms' charges, and gives any maximum of the density on a bond between two like atoms of a non-metal or metalloid to those atoms.", "Electrons between the atoms, as in an electride, count as an atom's unless the density has a maximum there.", "The values leave out spin–orbit coupling."], "structure": {"cell": {"a": 2.852, "c": 17.905}, "sites": [["Nb", "1a", 0, 0, 0], ["Pt", "1d", 0.5, 0.5, 0.5], ["Pt", "2h", 0.5, 0.5, 0.1096], ["Pt", "2h", 0.5, 0.5, 0.3056], ["Zn", "2g", 0, 0, 0.2096], ["Zn", "2g", 0, 0, 0.4029]], "relaxed_in": "r²SCAN", "starting_structure": "a calculated one from the Alexandria database"}, "values": {"mean_charges_e": {"Nb": 1.24, "Pt": -0.76, "Zn": 0.65}, "charges_of_unlike_sites_e": {"Pt1": -0.67, "Pt2": -0.9, "Pt3": -0.67}, "mean_basin_volumes_Å3": {"Nb": 12.9, "Pt": 18.4, "Zn": 10.2}}, "ground_state": {"method": "r²SCAN", "program": "our DFT code", "energy_above_hull_meV_per_atom": 9, "magnetic_order": "none"}, "run_times": {"this_property": ["Our DFT code, r²SCAN single point with Bader charges (10 atoms, 576 k-points): 32 s on 4 vCPUs (AMD EPYC)."]}}